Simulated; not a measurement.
{"compound": "Lu(C15H26NSi)(C4H14NSi2)2", "formula": "C23H54LuN3Si5", "g_per_mol": 688.1, "ligands_with_charges_guessed_from_their_bond_lengths": {"C15H26NSi": "Cc1c(C)c(C)[c-]([Si](C)(C)N2CCCC2)c1C, bound by 5 C and 1 N", "C4H14NSi2": "C[SiH](C)[N-][SiH](C)C, bound by 1 H and 1 N"}, "crystal": "The start is a measured structure (at 173 K, Luo et al., 2013, doi:10.1039/c3nj00214d; COD 7053074). As it's used here, it's in P2_1/c and is made of molecules, with 4 C23H54LuN3Si5 in a primitive cell.", "method": "Plane-wave PAW DFT in VASP 6.6.1, at 520 eV, without spin–orbit coupling. rev-vdW-DF2 relaxed the crystal, with its cell and in its starting symmetry unless a mode at Γ proved clearly unstable, and the free molecule. r²SCAN-D4, r²SCAN+rVV10 and, in all but the dearest crystals, PBE0-D4 are single points on those structures. The compound is taken to stay this crystal and to evaporate whole: melting, other crystal forms, the loss of a ligand and decomposition weren't calculated, so a value doesn't show that it can be sublimed. Each molecule is in a cube that keeps it over 9 Å from its images, with a dipole correction. The crystal's k-mesh is 2×1×1 for its energies, in a primitive cell of 10.0×16.9×19.0 Å, and repeats over at least 10.5 Å for its relaxation. PBE0's exact exchange is cut off at 7 Å in both phases. No larger or smaller molecule was tried in the vapour. Its vibrations weren't calculated, so it has no vapour pressure, and the crystal's stability is untested.", "known_errors": ["In a check against measurements, rev-vdW-DF2 met our marks for enthalpies and temperatures, but missed our mark for changes between like compounds. They're mostly halides, carbonyls, cyclopentadienyls and β-diketonates, with no amide or alkoxide. Some vibrations, single points and gases' shapes were redone after its first scores.", "On 69 measured crystals the enthalpy's mean error was 13% in rev-vdW-DF2, 13% in r²SCAN-D4, 19% in r²SCAN+rVV10 and 11% in PBE0-D4, with biases of +8%, +3%, +17% and +3%. Part of that is the measurements', as two of one compound differ by 13% on average, in the 39 that have several. In rev-vdW-DF2 the change between 92 like pairs was off by 14 kJ/mol (81% of its mean size), with the right sign in 40 of the 53 changes of 10 kJ/mol or more.", "On 29, the kelvins at which a measured pressure is reached were off by 8%, 12%, 8% and 12%, in that order of methods, and the pressures by a mean 1.0, 1.6, 1.0 and 1.7 powers of ten. For the 16 metal-organics, hypothetical packings included, log10 of the calculated pressure over the measured one averaged +1.2, +1.9, +0.1 and +2.4, and 9 M(acac)3's entropies of sublimation were 12 to 20% too high, which r²SCAN+rVV10's high enthalpies offset.", "Hypothetical packings were off by 24% in 25 enthalpies and 15% in 6 temperatures, in rev-vdW-DF2. The worst temperature, ZrBr4's, was off by -44%.", "A second DFT program, our DFT code, repeated 44 early crystals' static energies on the same structures. It differed by a mean 1.5% in r²SCAN+rVV10, but was always lower in rev-vdW-DF2: by 4 to 7% for compounds with carbon, and by up to 18% for halides.", "In small crystals, 680 eV (six tested) or finer grids (five) moved the static energies by 0.6% at most. Another 3 Å on the least vacuum and the mesh's least repeat (eleven) moved them by up to 0.3%, or 2% in SbI3. A larger cell for the vibrations moved six crystals' entropies by up to 1.6%, and their lowest optical modes by up to 7%, but in 39 whose first cell had forces of over 0.04 eV/Å it moved the entropy by up to 6%, and in 17 of those a low mode by 10 to 58%. ", "For a random 30 early molecules of over 35 atoms, a longer search of the gas's shapes, from another seed, gained at most 0.6 kJ/mol (0.3% of the static energy). "], "spin": {"net_unpaired_electrons": "0", "about": "No other spin of the crystal's own molecule was calculated. The 4f shell of Lu is held in the core, and isn't counted."}, "sublimation": [{"change": "Lu(C15H26NSi)(C4H14NSi2)2, crystal → Lu(C15H26NSi)(C4H14NSi2)2, gas", "static_energy_kJ_per_mol": {"rev-vdW-DF2": 167.1, "r²SCAN-D4": 145.0, "r²SCAN+rVV10": 168.6, "PBE0-D4": 142.7, "range": "25.9 kJ/mol, 17% of their mean size"}, "enthalpy_at_298_K_kJ_per_mol_guessed_as_2RT_less": {"rev-vdW-DF2": 162.1, "r²SCAN-D4": 140.1, "r²SCAN+rVV10": 163.7, "PBE0-D4": 137.7, "range": "26.0 kJ/mol, 17% of their mean size"}}], "parts_of_the_first_static_energy_kJ_per_mol": {"parting_the_rigid_molecules_in_rev-vdW-DF2": 178.7, "their_relaxing_in_the_gas_in_rev-vdW-DF2": -11.7, "the_D4_term_of_r²SCAN-D4": 105.9, "the_D4_term_of_PBE0-D4": 167.4}, "in_rev-vdW-DF2": {"mean_bonds_Å": {"measured": {"Lu–N": 2.348, "Lu–C": 2.639}, "relaxed_crystal": {"Lu–N": 2.327, "Lu–C": 2.628}, "gas": {"Lu–N": 2.324, "Lu–C": 2.632}}, "crystal": {"density_g_per_cm3": 1.443, "short_contacts_between_molecules_Å": {"C···H": 2.69, "H···H": 2.17, "Si···H": 3.33}, "space_group": "P2_1/c", "hall_symbol": "-P 2ybc", "cell_Å_and_degrees": [9.962, 18.969, 18.574, 90.0, 115.541, 90.0], "fractional_sites": "Lu 0.8189 0.1449 0.6857; Si 0.2205 0.1098 0.7954; Si 0.9101 0.3210 0.6459; Si 0.0247 0.1884 0.8526; Si 0.6513 0.2786 0.6821; Si 0.6103 0.0024 0.6620; N 0.0491 0.1434 0.7787; N 0.7986 0.2600 0.6618; N 0.7157 0.0548 0.7517; C 0.9851 0.1037 0.5401; C 0.6963 0.2012 0.4742; C 0.9378 0.9789 0.6367; C 0.4578 0.1325 0.5211; C 0.6388 0.0170 0.8511; C 0.7969 0.9877 0.8767; C 0.6330 0.0793 0.7975; C 0.8455 0.0145 0.8127; C 0.2589 0.0229 0.8502; C 0.3775 0.1719 0.8559; C 0.0869 0.2798 0.6524; C 0.8183 0.3732 0.5500; C 0.0927 0.1441 0.9531; C 0.0923 0.2819 0.8724; C 0.6899 0.3365 0.7710; C 0.4775 0.3138 0.5984; C 0.6532 0.9060 0.6836; C 0.4050 0.0122 0.6300; C 0.8537 0.0958 0.5589; C 0.7213 0.1375 0.5262; C 0.8290 0.0382 0.6008; C 0.6143 0.1057 0.5473; C 0.6792 0.0432 0.5936; H 0.0919 0.0943 0.5922; H 0.9899 0.1567 0.5171; H 0.9778 0.0659 0.4933; H 0.6298 0.1886 0.4105; H 0.8023 0.2233 0.4794; H 0.6383 0.2434 0.4902; H 0.9048 0.9319 0.5977; H 0.9477 0.9615 0.6953; H 0.0502 0.9940 0.6448; H 0.4335 0.1512 0.5705; H 0.4369 0.1772 0.4799; H 0.3756 0.0912 0.4894; H 0.6175 0.0326 0.9023; H 0.5545 0.9774 0.8163; H 0.8002 0.9298 0.8813; H 0.8723 0.0083 0.9360; H 0.5198 0.0961 0.7569; H 0.6913 0.1253 0.8344; H 0.9425 0.0494 0.8390; H 0.8779 0.9711 0.7842; H 0.2666 0.0301 0.9109; H 0.3646 0.9996 0.8563; H 0.1698 0.9843 0.8193; H 0.3689 0.2227 0.8251; H 0.4870 0.1490 0.8685; H 0.3774 0.1833 0.9141; H 0.1501 0.2564 0.7119; H 0.1577 0.3196 0.6423; H 0.0650 0.2374 0.6081; H 0.8038 0.3424 0.4969; H 0.8873 0.4197 0.5530; H 0.7080 0.3926 0.5413; H 0.0440 0.0919 0.9516; H 0.0669 0.1776 0.9941; H 0.2146 0.1379 0.9796; H 0.2138 0.2841 0.8931; H 0.0671 0.3051 0.9196; H 0.0403 0.3150 0.8188; H 0.7803 0.3163 0.8261; H 0.5895 0.3427 0.7813; H 0.7230 0.3893 0.7595; H 0.4936 0.3696 0.5868; H 0.3829 0.3114 0.6144; H 0.4471 0.2841 0.5428; H 0.7633 0.8894 0.6898; H 0.5693 0.8759 0.6339; H 0.6434 0.8907 0.7385; H 0.3658 0.0667 0.6275; H 0.3714 0.9821 0.6704; H 0.3464 0.9891 0.5698; H 0.2283 0.0974 0.7173; H 0.9578 0.3770 0.7102; H 0.8548 0.1911 0.8182; H 0.6127 0.2035 0.6999"}, "gas": {"Lu(C15H26NSi)(C4H14NSi2)2": {"search": "The learned potential OrbMol-v2 relaxed 32 shaken starts, with any groups turned, and no other isomer tried. DFT relaxed the shape that it has in the crystal's start, and the potential's lowest. They ended within 0.3 kJ/mol.", "ligand_atoms_at_bonding_distance": "Lu has 5 C and 2 H and 3 N", "dipole_D": 4.82, "structure_Å": "Lu -0.071 -0.180 -0.075; Si -2.418 2.582 0.399; Si -1.684 -2.246 2.453; Si -0.178 1.793 2.236; Si 1.256 -2.191 1.707; Si 2.081 0.295 -2.517; N -1.115 1.535 0.818; N -0.361 -1.708 1.495; N 2.034 1.058 -0.854; C -3.314 -0.524 -2.030; C -1.911 -3.214 -1.320; C -1.150 1.514 -3.135; C 1.143 -3.020 -2.060; C 4.132 2.186 -0.538; C 3.087 3.263 -0.917; C 3.283 1.008 -0.042; C 1.728 2.524 -0.864; C -1.830 4.198 -0.385; C -3.506 3.037 1.873; C -3.259 -1.320 2.007; C -2.014 -4.102 2.354; C 0.445 3.555 2.533; C -0.885 1.231 3.881; C 2.096 -1.689 3.313; C 1.675 -3.998 1.388; C 2.379 1.569 -3.870; C 3.542 -0.883 -2.585; C -1.826 -0.722 -2.030; C -1.191 -1.969 -1.740; C -0.842 0.169 -2.538; C 0.180 -1.863 -2.073; C 0.426 -0.525 -2.561; H -3.790 -1.217 -2.747; H -3.592 0.497 -2.320; H -3.769 -0.716 -1.045; H -2.229 -3.805 -2.199; H -2.818 -2.980 -0.745; H -1.283 -3.862 -0.692; H -1.364 1.418 -4.215; H -0.321 2.229 -3.043; H -2.030 1.976 -2.666; H 1.955 -2.928 -1.323; H 0.612 -3.956 -1.836; H 1.615 -3.144 -3.048; H 4.844 2.532 0.226; H 4.718 1.885 -1.421; H 3.283 3.679 -1.916; H 3.091 4.104 -0.208; H 3.776 0.032 -0.134; H 3.013 1.150 1.020; H 1.191 2.776 0.059; H 1.059 2.782 -1.696; H -1.251 4.802 0.332; H -2.690 4.804 -0.716; H -1.192 4.015 -1.264; H -3.912 2.141 2.369; H -4.358 3.654 1.542; H -2.953 3.620 2.629; H -3.090 -0.232 2.001; H -4.060 -1.544 2.730; H -3.623 -1.608 1.008; H -1.124 -4.687 2.639; H -2.317 -4.421 1.345; H -2.823 -4.373 3.053; H -0.387 4.189 2.882; H 0.884 4.043 1.651; H 1.205 3.549 3.333; H -1.165 0.169 3.883; H -1.778 1.824 4.136; H -0.142 1.386 4.681; H 1.986 -0.613 3.510; H 3.170 -1.936 3.298; H 1.640 -2.234 4.157; H 1.422 -4.595 2.280; H 2.752 -4.133 1.198; H 1.117 -4.411 0.536; H 3.397 1.984 -3.802; H 1.667 2.406 -3.887; H 2.294 1.053 -4.841; H 3.586 -1.599 -1.754; H 4.485 -0.312 -2.599; H 3.496 -1.464 -3.520; H -3.309 1.909 -0.601; H -1.411 -1.990 3.917; H 1.048 0.924 1.945; H 1.918 -1.362 0.580"}}}, "run_times": ["r²SCAN single point on a molecule, to choose its spin, in VASP (86 atoms): 84 s on 32 vCPUs (AMD EPYC).", "rev-vdW-DF2 relaxation of a crystal and its cell in VASP (344 atoms): 10,001 s on 32 vCPUs (AMD EPYC).", "single points on a crystal, up to r²SCAN+rVV10, in VASP (344 atoms): 2,015 s on 32 vCPUs (AMD EPYC).", "single points on a crystal, up to PBE0, in VASP (344 atoms): 5,329 s on 32 vCPUs (AMD EPYC).", "rev-vdW-DF2 single point on a molecule in its crystal's shape, in VASP (86 atoms): 155 s on 32 vCPUs (AMD EPYC).", "a search of a molecule's shapes, with the learned potential OrbMol-v2 (86 atoms): 515 s on 8 vCPUs (AMD EPYC).", "rev-vdW-DF2 relaxation of a molecule in VASP, 2 runs (86 atoms): 1,667 to 6,375 s each on 32 vCPUs (AMD EPYC).", "single points on a molecule, up to r²SCAN+rVV10, in VASP (86 atoms): 769 s on 32 vCPUs (AMD EPYC).", "single points on a molecule, up to PBE0, in VASP (86 atoms): 540 s on 32 vCPUs (AMD EPYC)."]}